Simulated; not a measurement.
{"formula": "AgScSnS3", "space_group": "Cmcm", "property": "large polarons", "method": {"name": "r²SCAN, by Fröhlich's model and Feynman's solution of it, from the band masses, the Born charges and the vibrations at Γ", "program": "dft", "known_error": "In our tests on six simple semiconductors and halides, the electrons' coupling lay within 20% of the value that follows from measurements in five (listed by Devreese, arXiv:cond-mat/0004497) and was half of it in CuCl (whose measured phonon we took from memory), and holes, edges of d or f bands and compounds of Pb, Bi or Po weren't tested."}, "notes": ["The values leave out spin–orbit coupling.", "The remaining notes are on the crystal's structure and ground state.", "r²SCAN puts Cu's and Ag's filled d levels too high, so such a compound's gap is typically 0.6 to 1.1 eV too narrow, and can close."], "caution": "Some of these results are doubtful; see the notes after them.", "values": {"electron_frohlich_coupling": null, "electron_polaron_binding_meV": null, "electron_polaron_mass_m_e": null, "hole_frohlich_coupling": null, "hole_polaron_binding_meV": null, "hole_polaron_mass_m_e": null, "mean_longitudinal_polar_phonon_meV": null}, "structure": {"cell": {"a": 3.763, "b": 14.116, "c": 10.175}, "sites": [["Ag", "4c", 0, 0.3369, 0.25], ["Sc", "4a", 0, 0, 0], ["Sn", "4c", 0, 0.6721, 0.25], ["S", "4c", 0, 0.0434, 0.25], ["S", "8f", 0, 0.3758, 0.0192]], "relaxed_in": "r²SCAN", "starting_structure": "a calculated one from the Open Quantum Materials Database"}, "ground_state": {"method": "r²SCAN", "program": "dft", "energy_above_hull_meV_per_atom": 39, "magnetic_order": "none"}, "notes_on_the_results": {"notes": ["A vibration at Γ is imaginary, at 31i cm⁻¹, so the crystal would distort. That vibration's kinetic energy is 48% Sn, 25% Sc and 18% S. The model can't be solved with that vibration. ε∞, which doesn't depend on the vibrations, is 9.84."]}, "run_times": {"this_property": ["r²SCAN DFPT Γ-point phonons, permittivity and Born charges with their ground state (12 atoms, 81 k-points, further k-points of its own for the field's response): 43 s on 16 vCPUs (AMD EPYC).", "r²SCAN DFPT Γ-point phonons with their ground state (12 atoms, 270 k-points): 2.3 min on 16 vCPUs (Intel Xeon).", "r²SCAN single point with band energies (12 atoms, 48 k-points, bands at 91 k-points): 7 s on 16 vCPUs (AMD EPYC).", "r²SCAN single point with band energies, 2 runs (12 atoms, 48 k-points): 13 s (bands at 8 k-points) and 28 s (bands at 56 k-points) on 4 vCPUs (Intel Xeon).", "Together these used 53 vCPU-minutes."]}}